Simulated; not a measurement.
{"formula": "PtAuAl4", "space_group": "P4/mmm", "property": "phonon-limited electrical resistivity", "method": {"name": "Harmonic phonons and their coupling to the electrons by linear response in PBEsol, with spin–orbit coupling, and then the Boltzmann equation, whose result our own script scales to the converged plasma energy", "program": "dft", "known_error": "In our tests on 16 heavy metals it gave 0.6 to 1.3 times the measured resistivities, and typically 0.85 times."}, "notes": ["The mesh of phonons stands for a supercell 12 Å wide. The electrons' smearing of 0.4 eV, with which the phonons were calculated, can hide a weak charge-density wave. For the sums over the Fermi surface, the phonons and their coupling were interpolated onto a much denser mesh.", "The resistivity that is given without an axis is the inverse of the conductivity's mean over directions, the mean free path is a mean too, and the plasma energy a root mean square.", "The mean free path isn't scaled to the converged plasma energy, and its convergence with the mesh for the Fermi surface wasn't checked. With an eighth of the points on the mesh for the Fermi surface, the resistivity comes out within 1%, and the wire's differs by under 1%. The full mesh's density of states is within 3% of the converged one. The phonons' own mesh wasn't refined. At q = (0.5, 0, 0), q = (0.5, 0, 0.5), q = (0.5, 0.5, 0) and q = (0.5, 0.5, 0.5) in the reciprocal axes of the cell that is given, where a distortion would double the primitive cell, the phonons are merely interpolated, so an instability there could be missed.", "In our tests on 19 superconductors, which were without spin–orbit coupling, λ in PBEsol missed the value inferred from experiment by a factor of 1.4 on average.", "It's in PBEsol since we don't run r²SCAN's linear response with spin–orbit coupling."], "caution": "Some of these results are doubtful; see the notes after them.", "structure": {"cell": {"a": 4.2, "c": 6.004}, "sites": [["Pt", "1a", 0, 0, 0], ["Au", "1d", 0.5, 0.5, 0.5], ["Al", "4i", 0, 0.5, 0.2407]], "relaxed_in": "r²SCAN", "starting_structure": "a calculated one from the Alexandria database"}, "values": {"resistivity_300K_microohm_cm": 7.9, "resistivity_by_axis_300K_microohm_cm": {"a": 7.6, "c": 8.6}, "resistivity_rise_300K_percent_per_K": 0.38, "resistivity_77K_microohm_cm": 1.1, "resistivity_of_8nm_wire_along_best_of_three_axes_300K_microohm_cm": 20, "current_weighted_mean_free_path_300K_nm": 13, "drude_lifetime_300K_fs": 12, "electronic_thermal_conductivity_by_wiedemann_franz_300K_W_per_m_K": 92, "plasma_energy_eV": 7.0, "plasma_energy_by_axis_eV": {"a": 7.2, "c": 6.8}, "root_mean_square_fermi_speed_1e6_m_per_s": 0.97, "states_of_both_spins_at_fermi_level_per_eV_per_atom": 0.36, "electron_phonon_coupling_lambda": 0.37, "transport_electron_phonon_coupling": 0.35, "phonon_energy_below_which_half_of_the_transport_coupling_lies_meV": 25, "phonon_energy_below_which_half_of_the_resistivity_at_77K_lies_meV": 10}, "ground_state": {"method": "r²SCAN", "program": "dft", "energy_above_hull_meV_per_atom": 0, "magnetic_order": "none"}, "notes_on_the_results": {"notes": ["The values aren't for the structure given, but for the one to which it relaxes again in PBEsol without spin–orbit coupling, where its volume is 0.4% smaller.", "In μΩ cm, the resistivity is 1207 times the transport coupling, λ_tr, over the square of the plasma energy in eV, times 0.93 for how fully 300 K excites the phonons, and times 0.99 for the rest: the current favours the states that scatter least, and the bands change within kT of the Fermi level. The rise with temperature and the value at 77 K are by Ziman's formula, which at 77 K lay 10 to 80% above the full Boltzmann equation in our tests.", "The wire is a square one along a, the best of three directions at right angles, whose walls scatter every electron diffusely. Wires in other directions may differ: in our two tests on cubic metals, they gave up to 7% more in NiAl, and about twice as much in ReO₃."]}, "run_times": {"this_property": ["PBEsol single point, 2 runs (6 atoms): 4 s (96 k-points) and 10 s (810 k-points) on 4 vCPUs (Intel Xeon).", "PBEsol relaxation, 2 runs (6 atoms, 4 steps): 8 s (384 k-points) and 12 s (810 k-points) on 4 vCPUs (Intel Xeon).", "PBEsol+SOC DFPT electron–phonon coupling with its ground state, Boltzmann resistivity and Eliashberg equations (6 atoms, 486 k-points, 18-point q-mesh, 9,216-point fine k- and q-mesh): 9.6 min on 60 vCPUs (Intel Xeon).", "Together these used 9.7 vCPU-hours."]}}